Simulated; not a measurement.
{"fragment": "H", "formula": "H", "covered_by": "acac*, 5 in the cell, or 2.5 a nm²", "abbreviations": {"acac": "acetylacetonate, C5H7O2"}, "face": "Al₃Sc(111)", "about": "Part of a network of reactions for the thermal atomic layer deposition of Al3Sc on itself. The slab was cut from the crystal at rev-vdW-DF2's lattice (a = 4.094 Å), and is 7.3 Å thick, with its lowest 50% of atoms held and Al and Sc outermost. In rev-vdW-DF2 it had the lowest surface energy of 9 endings of 5 low-index faces that aren't polar, each in its smallest cell, at chemical potentials midway between those of the film's equilibria with its two neighbouring solids. In rev-vdW-DF2's tests of this slab with Cl, CO and an adatom, a finer k-mesh than the energies' moved an energy of adsorption by up to 0.03 eV (2.3%), a wider cell (where the site was the same) by 0.04 eV (2.8%), and more held layers by 0.11 eV (7.6%), where the percentages are of those energies' mean size.", "method": "Plane-wave PAW DFT in our DFT code. rev-vdW-DF2 made the structures and vibrations, from starts that learned potentials proposed, and r²SCAN+rVV10, optB88-vdW and RPBE are single points on those structures. optB88-vdW is close kin to rev-vdW-DF2, so their agreement shows little. RPBE has no dispersion, so it binds large fragments too weakly, to the slab and to each other. A star marks what is adsorbed. Energies are electronic, with no zero-point energy unless they say so. PET-MAD ran with D3 dispersion. The slab is Al84Sc28, with its lowest 56 atoms held, in a cell of 2.03 nm² by 25 Å, with a dipole correction. Its k-mesh is 2×2 shifted for structures and 2×2 shifted for energies, which are extrapolated from a Gaussian smearing of 0.2 eV. Each energy had a search for lower electronic states. rev-vdW-DF2's also tested for a magnet, and the other methods have spin only where it found one. In a bond or a structure the slab's atoms are marked (s) and the layer's (l), and z is from the slab's highest atom under the layer alone. Atoms count as bonded within 1.22 times the sum of their covalent radii plus 0.1 Å, and hollows of different stacking aren't told apart. Wavenumbers are with the slab held still, so by the reduced mass the stretch of a bond to one of its atoms is too low, by up to about half where that atom is much the lighter. The layer is held still too, so the stretch of a heavy atom's bond to one of its light atoms can be several times too low. The layer's copies are spectators, and whatever the equation names is added to them. Every structure has that same count, which stay whole on the slab but are arranged anew, and its energy is taken against the layer alone, as its own search arranged it, which needn't be the lowest way. What is added can squeeze the spectators into the rest of a small cell, which can cost more than on a wide face at this coverage. Only a metal atom that is added, bare or in a complex, may bond to spectators, and not if one of its ligands is their like. Any other bond to one counts as another species, and so as another step. Whether such a layer would form, or last at a process's temperature, isn't tested here.", "the_layer_alone_in_rev-vdW-DF2": {"copies_by_their_bonds": {"C to 1 Al; O to 1 Al and 1 Sc (×2)": 3, "C to 1 Al; O to 1 Al and 1 Sc; O to 2 Al and 1 Sc": 1, "O to 1 Al and 1 Sc; O to 1 Sc": 1}}, "known_errors": ["Against 9 binding energies of H, O and small molecules on Ru, Rh and Ir, derived from measurements, the mean absolute error was 0.33 eV (29% of the mean size) in rev-vdW-DF2, 0.49 (43%) in r²SCAN+rVV10, 0.33 (29%) in optB88-vdW and 0.29 (25%) in RPBE. In rev-vdW-DF2, all of them were too strong. RPBE's error is mostly that of NH₃ and two alkanes, which it binds too weakly or not at all. In rev-vdW-DF2, 7 differences between them of over 0.2 eV (0.61 on average) were 25% off, and 100% had the right sign. So rev-vdW-DF2 missed our pass mark (0.2 eV and 25%, with differences under 50% off and 85% right in sign). Trends between faces are barely tested. No measured case had a halogen, a precursor or a large ligand, or was on Mo or a compound.", "That check is of clean faces. Among spectators only two values were checked, water's binding among O on Ru and CO's barrier to burning among O on Rh (with 0.44 of a layer, against the measured 0.5), and the mean absolute error was 0.18 eV (20% of the mean size) in rev-vdW-DF2, 0.33 (37%) in r²SCAN+rVV10, 0.18 (21%) in optB88-vdW and 0.27 (30%) in RPBE. These are too few for a pass.", "A lower arrangement may exist. A fragment that is no step's reactant has seldom had such a start.", "Of 161 random states and tops on covered faces, a search twice as long from another seed found one lower by over 0.1 eV for 29 (18%), by 1.12 eV at most, and only a higher one for 25. It found one for 1 of the 2 that had none.", "In 14 random cases with no spin in the narrower cells, VASP's r²SCAN+rVV10 gave the saddles' heights over their two ends within 0.008 eV of this program's on average (1.0% of their mean size), and 0.04 eV at worst."], "search": "The learned potential PET-MAD relaxed 70 starts, and then 32 changes to the lowest. Some were set aside, as a spectator broke up (10 starts); it bonded to a spectator (1 start). Another learned potential relaxed the lowest again. DFT relaxed 4 of the proposed structures.", "reaction": "0.5 H2(g) → H*", "its_energy_eV": {"covered": {"rev-vdW-DF2": -0.3, "r²SCAN+rVV10": -0.36, "optB88-vdW": -0.31, "RPBE": -0.16, "range": "0.20 eV, 71% of their mean size (0.06 eV without RPBE)", "signs": "agree"}, "clean": {"rev-vdW-DF2": -0.43, "r²SCAN+rVV10": -0.51, "optB88-vdW": -0.43, "RPBE": -0.3}}, "rise_from_the_clean_face_eV": {"rev-vdW-DF2": 0.13, "r²SCAN+rVV10": 0.14, "optB88-vdW": 0.12, "RPBE": 0.14, "range": "0.02 eV, 15% of their mean size (0.02 eV without RPBE)", "signs": "agree"}, "in_rev-vdW-DF2": {"bonded": "H to 2 Al and 1 Sc", "bonded_on_the_clean_face": "H to 2 Al and 1 Sc", "bonds_to_the_slab_Å": {"H1–Al(s)": [1.81, 1.96], "H1–Sc(s)": [2.04]}, "bader_charge_e": -0.84, "work_function_eV": {"the_layer_alone": 3.25, "with_it": 3.25}, "wavenumbers_cm-1": "646 923 1085", "to_the_nearest_spectators_Å": ["H1–O(l) 2.68", "H1–H(l) 3.69", "H1–H(l) 4.14"], "structure_Å": "H1 0.00 0.00 0.63; Sc(s) 1.80 -0.30 -0.29; Al(s) -0.28 1.70 -0.31; Al(s) -0.95 -1.16 -0.39; O(l) 1.73 -2.01 1.03; H(l) -3.30 -0.71 2.12; H(l) -0.05 -3.47 2.89"}, "notes": ["Some of the clean face's values are from a cell of another width."], "run_times": ["a search for a fragment's layers with the learned potential PET-MAD (252 atoms): 11,792 s on 16 vCPUs (AMD EPYC).", "anneals by molecular dynamics, and relaxations with a learned potential, and not DFT (182 atoms): 120 s on one shared H100.", "relaxations with a learned potential, and not DFT, 2 runs (182 to 183 atoms): 2 to 3 s each on one shared H100.", "rev-vdW-DF2 relaxation of a slab in our DFT code, 8 runs (182 to 183 atoms): 227 to 700 s each on 16 vCPUs (AMD EPYC, Intel Xeon).", "rev-vdW-DF2 single point on a slab in our DFT code, with a search for lower electronic states, 4 runs (182 to 183 atoms): 84 to 416 s each on 16 vCPUs (AMD EPYC, Intel Xeon).", "a search for a fragment's poses with the learned potential PET-MAD (113 atoms): 103 s on 16 vCPUs (Intel Xeon).", "a search for a fragment's poses among spectators with the learned potential PET-MAD (183 atoms): 719 s on 16 vCPUs (AMD EPYC).", "r²SCAN+rVV10 single point on a slab in our DFT code, with a search for lower electronic states, 2 runs (182 to 183 atoms): 134 to 177 s each on 16 vCPUs (AMD EPYC, Intel Xeon).", "optB88-vdW single point on a slab in our DFT code, with a search for lower electronic states, 2 runs (182 to 183 atoms): 55 to 67 s each on 16 vCPUs (AMD EPYC, Intel Xeon).", "RPBE single point on a slab in our DFT code, with a search for lower electronic states, 2 runs (182 to 183 atoms): 36 to 37 s each on 16 vCPUs (AMD EPYC).", "rev-vdW-DF2 force constants of an adsorbate by finite differences in our DFT code (183 atoms): 309 s on 16 vCPUs (Intel Xeon)."]}